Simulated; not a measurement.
{"formula": "NdNi2Si2", "space_group": "I4/mmm", "property": "surface energy and work function", "of": {"face": "(0 0 1)", "terminations": ["Nd, with Si at 1.27 Å beneath it as cut", "Si, with 2 Ni at 1.13 Å beneath it as cut"]}, "method": {"name": "r²SCAN on a slab", "program": "our DFT code", "known_error": "In our r²SCAN tests, work functions were 0.2 eV too low on average and up to 0.7 (37 faces of 16 crystals), and five elements' mean surface energies within 21% of measurement; compounds' are untested."}, "notes": ["The slab has no spin, so any moment that Ni would take up at the face is left out.", "The surface stress is rough: in our test on one face of a metal, it went from 0.8 to 1.9 N/m with the mesh and the thickness.", "The cut breaks 24.6 Nd–Ni (3.13 Å), 24.6 Nd–Si (3.12 Å) and 6.1 Si–Si (2.53 Å) bonds per nm², for the two new faces together.", "The slab's two sides differ, so its energy and stress are their means, and any pair of numbers is in the order of the terminations.", "The slab is bare and stoichiometric. A learned potential (PET-OMat) chose its cut and starting positions, from which r²SCAN relaxed it, with its middle held. A reconstruction may have been missed, and no other thickness was tried.", "The remaining notes are on the crystal's structure and ground state.", "Nd is calculated as trivalent, with its 4f electrons held in the core, so their moment and levels are left out. Its PAW file is pslibrary's, regenerated with an added f projector that was set by agreement with VASP."], "values": {"mean_surface_energy_J_per_m2": 1.68, "work_function_eV": [2.62, 4.77], "mean_tensile_surface_stress_averaged_over_directions_N_per_m": 0.7, "outer_atoms_move_out_from_slab_middle_A": [{"Nd": -0.21}, {"Si": -0.18}]}, "structure": {"cell": {"a": 4.035, "c": 9.584}, "sites": [["Nd", "2a", 0, 0, 0], ["Ni", "4d", 0, 0.5, 0.25], ["Si", "4e", 0, 0, 0.368]], "relaxed_in": "r²SCAN", "starting_structure": "a measured one from the Crystallography Open Database", "slab": {"atoms": 15, "thickness_A": 14.4, "surface_cell": {"a": 4.04, "b": 4.04, "gamma": 90.0}}}, "ground_state": {"method": "r²SCAN", "program": "our DFT code", "energy_above_hull_meV_per_atom": 0, "magnetic_order_without_4f_moments": "none"}, "notes_on_the_results": {"notes": ["Another cut of this face gives 1.72 J/m²."]}, "run_times": {"this_property": ["The learned potential PET-OMat, first guess at the structure, which DFT may not use (5 atoms): 8 s on 4 vCPUs (AMD EPYC).", "The learned potential PET-OMat, screening and relaxations of candidate slabs, 3 runs (at most 112 atoms): from 37 s (1 face) to 2.6 min (12 faces) on 16 vCPUs (AMD EPYC), summing to 3.9 min.", "Our DFT code, r²SCAN relaxation in a fixed cell, 5 runs (cell with vacuum): from 17 s (15 atoms, 81 k-points, 5 steps) to 65 s (40 atoms, 36 k-points, 5 steps) on 16 vCPUs (AMD EPYC), summing to 3.1 min.", "Our DFT code, r²SCAN single point, 6 runs: from 20 s (10 atoms, 1,372 k-points) to 70 s (30 atoms, 98 k-points, cell with vacuum) on 16 vCPUs, summing to 4.3 min.", "Our DFT code, r²SCAN single point, 4 runs: from 14 s (5 atoms, 14×14×14 k-mesh) to 52 s (5 atoms, 2,548 k-points) on 4 vCPUs (AMD EPYC), summing to 2.5 min.", "Together these used 3.2 vCPU-hours.", "These runs were for 5 cuts of its faces together."]}}